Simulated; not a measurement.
{"formula": "BaSr3Pd", "space_group": "Cmmm", "property": "relaxed structure and formation energy", "method": {"name": "r²SCAN+rVV10", "program": "dft", "known_error": "On layered crystals in our tests, it missed measured formation enthalpies by 0.08 eV per atom and volumes by 1.9% on average. Its competing phases and elements may have used any of our builds. Put on one zero, their energies agreed within 0.13 meV per atom in nine of ten, but about one magnetic run in fifty ended in another state."}, "notes": ["A learned potential took the relaxation's first steps, and DFT finished it. No distortion of lower symmetry was looked for, except any that an order of spins or orbitals brings, so the crystal may be unstable against one.", "The hull is built from a list of measured and predicted phases of these elements, in the same method. Most of those were relaxed by a learned potential and then loosely by DFT, which in a few left the potential's cell as it was.", "In our tests the cohesive energies of 22 transition metals missed by 0.4 eV per atom on average, and a compound carries its elements' errors in proportion.", "The states at the Fermi level are averaged over about 0.1 eV.", "A label such as Sr1 counts that element's sites, in the structure's order."], "caution": "Some of these results are doubtful; see the notes after them.", "values": {"formation_energy_eV_per_atom": -0.27, "energy_above_hull_meV_per_atom": 5, "cohesive_energy_eV_per_atom": 2.77, "band_gap_eV": 0.0, "states_at_fermi_level_per_eV_per_atom": 0.65, "unenhanced_sommerfeld_coefficient_mJ_per_K2_per_mol_of_atoms": 1.53, "density_g_per_cm3": 3.6, "volume_Å3_per_atom": 46.73, "magnetic_order": "none", "dimensions_of_bonding": 2, "is_polar": false, "nearest_neighbours_Å": {"Sr–Pd": 3.0, "Ba–Pd": 3.04}, "neighbours": {"Ba": "1 Pd at 3.04 Å", "Sr1": "1 Pd at 3.00 Å", "Sr2": "2 Pd at 3.04 and 3.07 Å (178° apart)", "Pd1": "2 Ba at 3.04 Å and 4 Sr at 3.07 Å", "Pd2": "6 Sr (2 at 3.00 and 4 at 3.04 Å) [octahedron]"}, "lowest_mixture_of_other_formulas": [{"formula": "Sr6Pd", "space_group": "Pnma", "share_of_atoms": 0.509, "formation_energy_eV_per_atom": -0.204, "structure_is_from": "Alexandria"}, {"formula": "Ba2SrPd", "space_group": "Immm", "share_of_atoms": 0.4, "formation_energy_eV_per_atom": -0.337, "structure_is_from": "Alexandria"}, {"formula": "Sr7Pd3", "space_group": "Pnma", "share_of_atoms": 0.091, "formation_energy_eV_per_atom": -0.401, "structure_is_by_analogy": true}], "energy_above_that_mixture_meV_per_atom": 5}, "structure": {"cell": {"a": 8.622, "b": 12.518, "c": 8.659}, "sites": [["Ba", "4i", 0, 0.2432, 0], ["Sr", "4j", 0, 0.2604, 0.5], ["Sr", "8o", 0.2463, 0, 0.2566], ["Pd", "2a", 0, 0, 0], ["Pd", "2c", 0.5, 0, 0.5]], "relaxed_in": "r²SCAN+rVV10", "before_relaxation": {"source": "a calculated one from the Alexandria database", "space_group": "Cmmm", "cell": {"a": 8.694, "b": 12.513, "c": 8.713}, "sites": [["Ba", "4i", 0, 0.2475, 0], ["Sr", "4j", 0, 0.2589, 0.5], ["Sr", "8o", 0.2456, 0, 0.2563], ["Pd", "2a", 0, 0, 0], ["Pd", "2c", 0.5, 0, 0.5]]}}, "notes_on_the_results": {"notes": ["The strongest bonds, judged by their lengths, form layers, and the shortest contact between those is Ba–Ba at 4.31 Å.", "The formation energy is relative to bcc Ba, fcc Sr (ferromagnetic in r²SCAN+rVV10, unlike the real metal; the moments lower that metal by about 8 meV per Sr atom) and fcc Pd (ferromagnetic in r²SCAN+rVV10, unlike the real metal; the moments lower that metal by about 10 meV per Pd atom).", "Another structure of this formula, one from OQMD in space group I4mm, is level with the crystal, and has nearly the same volume.", "No moments survive from a start with parallel spins.", "The Ba–Ba contact of 4.31 Å isn't counted as a bond, but is at most 5% longer than the bonds in Ba metal, so the crystal's bonding may well be three-dimensional after all."]}, "run_times": {"relaxation_and_ground_state": ["The learned potential PET-MAD, first guess at the structure, which DFT may not use (10 atoms): 8 s on 4 vCPUs (AMD EPYC).", "r²SCAN+rVV10 single point, 2 runs (10 atoms): 12 s (72 k-points, light settings) and 29 s (3×3×3 k-mesh, spin-polarised) on 4 vCPUs (Intel Xeon).", "r²SCAN+rVV10 single point (10 atoms, 72 k-points, spin-polarised, light settings): 13 s on 16 vCPUs (Intel Xeon).", "r²SCAN+rVV10 relaxation, 2 runs (10 atoms): 14 s (192 k-points, 3 steps) and 15 s (96 k-points, 5 steps) on 16 vCPUs (Intel Xeon).", "r²SCAN+rVV10 single point with band energies (10 atoms, 128 k-points, bands at 106 k-points): 13 s on 16 vCPUs (Intel Xeon).", "Together these used 18 vCPU-minutes."]}}